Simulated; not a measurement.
{"formula": "TiFeRuSi", "space_group": "F-43m", "property": "spin–orbit splittings at the band edges", "method": {"name": "r²SCAN with spin–orbit coupling", "program": "dft", "known_error": "In our tests on 11 semiconductors with no atom heavier than tellurium, r²SCAN's split-off energies were typically 5% under the measured ones (in Carrier and Wei, arXiv:cond-mat/0403409), while its gaps are usually too narrow, and its spin splittings have had only one test against measurement (Sakano et al., arXiv:1205.3005)."}, "notes": ["The bands, and so the gap, were made self-consistent with spin–orbit coupling, with no atom moved.", "The remaining notes are on the crystal's structure and ground state.", "r²SCAN puts the magnetic metals Cr, Fe and Co too low in energy beside many of their compounds, so one that has been made can seem unstable, most of all where that element is among its competing phases.", "In an intermetallic compound, boride, carbide or silicide of a transition metal, the gap in r²SCAN can be too wide as well as too narrow."], "values": {"r²SCAN_gap_without_the_coupling_eV": 0.59, "r²SCAN_gap_with_the_coupling_eV": 0.58, "valence_top_at": "Γ", "conduction_bottom_at": "X", "valence_split_off_energy_eV": 0.028, "valence_spin_splitting_meV": 0, "conduction_spin_splitting_meV": 0, "conduction_spin_splitting_coefficient_α_eV_Å": "under 0.05"}, "structure": {"cell": {"a": 5.821}, "sites": [["Ti", "4a", 0, 0, 0], ["Fe", "4c", 0.25, 0.25, 0.25], ["Ru", "4d", 0.75, 0.75, 0.75], ["Si", "4b", 0.5, 0.5, 0.5]], "relaxed_in": "r²SCAN", "starting_structure": "a calculated one from the Open Quantum Materials Database"}, "ground_state": {"method": "r²SCAN", "program": "dft", "energy_above_hull_meV_per_atom": 39, "magnetic_order": "none"}, "notes_on_the_results": {"notes": ["Without the coupling, the valence edge at Γ is a threefold level. With it, the edge there is fourfold, counting spins, and a twofold level lies 28 meV lower, which is the split-off energy.", "Without the coupling, the conduction edge isn't a threefold level that lies clear of the other bands, so it gets no split-off energy.", "Spins at the valence edge: the band's two branches lie within 1 meV of each other. At Γ the level is fourfold, or nearly, so no one linear coefficient describes it.", "Spins at the conduction edge: the band's two branches lie within 1 meV of each other. Near X they have no splitting that is linear in k, or one with a coefficient under 0.05 eV Å."]}, "run_times": {"this_property": ["r²SCAN+SOC single point with band energies (4 atoms, 7×7×7 k-mesh, with a search for the band edges over many further k-points): 12 s on 4 vCPUs (AMD EPYC)."]}}